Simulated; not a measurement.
{"formula": "Sc3NiIn5", "space_group": "P-62m", "property": "optical response and colour of a metal", "method": {"name": "r²SCAN", "program": "dft", "known_error": "In our tests on 21 metals, its reflectance near 633 nm missed the measured one by 4 percentage points in the median, but by 19 to 28 in copper, TiN and AuAl₂, and in an earlier test by 38 in VN."}, "notes": ["The spectrum is that of independent particles, without local fields or spin–orbit coupling. The free electrons' damping isn't calculated, but taken as 0.1 eV. The transitions between bands are smeared by 0.1 eV, and their lifetimes, which would smooth peaks and dips, are left out.", "A reflectance is a flat surface's at normal incidence, and the colour is that of its mirror reflection in daylight. They and ε are means over polarisations. The film is free-standing and has that mean ε, and the sunlight is AM1.5G. The sphere is far smaller than the wavelength, and a value for a range is a mean over photon energy. The dip is the lowest clear local minimum from 390 to 750 nm, and its place is only rough.", "The lowest plasmon is taken as the first energy at which ε₁ rises through zero with an ε₂ under 2, or under 5 if that zero is sharp. The strongest peak of energy loss can lie far higher. Over 8 eV ε₁ often grazes zero, so the plasmon can be many eV wide, and another zero could have counted. Its energy hasn't been tested against measurement."], "structure": {"cell": {"a": 7.287, "c": 4.146}, "sites": [["Sc", "3f", 0.3869, 0, 0], ["Ni", "1a", 0, 0, 0], ["In", "2d", "1/3", "2/3", 0.5], ["In", "3g", 0.7607, 0, 0.5]], "relaxed_in": "r²SCAN", "starting_structure": "a guess, made by putting other elements into a known structure and scaling its cell"}, "values": {"unscreened_plasma_energy_of_free_electrons_eV": 2.56, "least_unscreened_plasma_energy_over_polarisations_eV": 2.26, "polarisation_of_plasmon_and_onset": "across c", "lowest_plasmon_eV": 12.76, "interband_onset_eV": null, "reflectance_percent": {"450 nm": 49, "550 nm": 47, "633 nm": 51, "650 nm": 52}, "permittivity_at_633_nm": {"ε1": 0.55, "ε2": 19}, "dip_in_reflectance": {"wavelength_nm": 550, "reflectance_percent": 47}, "interband_ε2": {"0.5 eV": 46, "0.75 eV": 34, "1 eV": 26, "1.25 eV": 28, "1.5 eV": 30, "2 eV": 18, "3 eV": 19, "5 eV": 9.8}, "colour_CIELAB": {"L*": 75, "a*": 3, "b*": -2, "C*": 3}, "sunlight_absorbed_by_an_opaque_piece_percent": 46, "daylight_through_a_10_nm_film_percent": 27, "width_of_hyperbolic_range_eV": 0.0, "absorption_of_a_small_sphere_in_water_um2_per_um3": {"400 to 700 nm": 12, "700 to 1350 nm": 4.9}, "mean_interband_ε2_from_800_to_2500_nm": 32}, "ground_state": {"method": "r²SCAN", "program": "dft", "energy_above_hull_meV_per_atom": 40, "magnetic_order": "none"}, "notes_on_the_results": {"notes": ["The free electrons' plasma energy is 2.56 eV (2.7 across c and 2.3 along c). The plasmon is given for light polarised across c, where the crystal conducts best. That polarisation's ε₁ first rises through zero at 0.45 eV, but with an ε₂ of 49 that is too damped to count as a plasmon. The lowest zero that is sharp, or has little loss, is the plasmon at 12.76 eV.", "Up to 8 eV, the mean ε₂ of the transitions between bands has local peaks of 34 at 1.4 eV and 20 at 2.9 eV. For light polarised across c, the ε₂ of the transitions between bands is already over 1 at 0.3 eV, the lowest energy that is looked at, so no onset is given. A clear window, in which it stays under 1 just above the plasmon, is looked for only where the plasmon lies under 5 eV.", "At 633 nm, by axis, ε is −2.1 + 23i across c and 5.8 + 11i along c. Depending on the polarisation, it reflects 58% across c and 37% along c, a contrast of 20 points by the unrounded values.", "The absorption of a small sphere of it in water has no strong, clear peak between 0.5 and 5 eV, but rises to 55 μm² per μm³ by 5 eV. The sphere's plasmon needs ε₁ near −3.5 and a small ε₂.", "From 3.01 eV to 3.65 eV, ε₁ is negative for one polarisation and positive for another, and that is the widest of several such stretches. But to count as hyperbolic it has to be larger in size than ε₂ in both, and no such range is 0.05 eV wide. Within that stretch it comes nearest at 3.48 eV, where ε is −3.4 + 16i across c and 3.0 + 16i along c."]}, "run_times": {"this_property": ["r²SCAN single point with independent-particle optics (9 atoms, 396 k-points, 136 bands, k·p interpolation between the k-points): 1.7 min on 4 vCPUs (AMD EPYC)."]}}